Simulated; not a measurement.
{"formula": "C10H4BrFO3", "space_group": "P2_12_12_1", "property": "Bader charges", "method": {"name": "r²SCAN+rVV10, with Bader's analysis of the density", "program": "our DFT code", "known_error": "In our tests on over 100 crystals, our DFT code's and VASP's mean charges of an element differed by 0.01 e in the median, and by about 0.3 e at most, in perchlorates, where our DFT code's match a calculation with all the electrons."}, "notes": ["Sites are numbered by element in the order of the structure's list, and are given only where an element's atoms differ by 0.05 e or more.", "A Bader charge is not an oxidation state: in a salt it's usually smaller, and in an alloy it also counts how the atoms share the space.", "Our own script averages the atoms' charges, and gives any maximum of the density on a bond between two like atoms of a non-metal or metalloid to those atoms.", "The remaining notes are on the crystal's structure and ground state.", "In a crystal of molecules, the gap in r²SCAN+rVV10 was typically 35 to 45% narrower than by G₀W₀ in our tests."], "values": {"mean_charges_e": {"C": 0.37, "H": 0.15, "O": -1.19, "Br": 0.0, "F": -0.69}, "charges_of_unlike_sites_e": {"C1": 0.01, "C2": 0.46, "C3": 1.03, "C4": -0.05, "C5": 0.05, "C6": 0.05, "C7": 0.54, "C8": 1.01, "C9": 0.01, "C10": 0.56, "H1": 0.19, "H2": 0.11, "H3": 0.1, "H4": 0.18}, "mean_basin_volumes_Å3": {"C": 8.9, "H": 5.9, "O": 16.3, "Br": 36.5, "F": 15.5}}, "structure": {"cell": {"a": 4.486, "b": 5.765, "c": 33.32}, "sites": [["C", "4a", -0.0041, 0.1053, 0.4406], ["C", "4a", 0.0834, 0.0429, 0.8859], ["C", "4a", 0.0573, 0.2599, 0.4071], ["C", "4a", 0.0862, 0.2829, 0.68], ["C", "4a", 0.1302, 0.6991, 0.8455], ["C", "4a", 0.1327, 0.6327, 0.6396], ["C", "4a", 0.14, 0.8988, 0.4441], ["C", "4a", 0.2269, 0.673, 0.0297], ["C", "4a", 0.2168, 0.8274, 0.8791], ["C", "4a", 0.2153, 0.4992, 0.672], ["H", "4a", 0.1028, 0.7761, 0.4682], ["H", "4a", 0.2345, 0.5324, 0.8402], ["H", "4a", 0.1665, 0.1573, 0.5352], ["H", "4a", 0.2411, 0.7966, 0.6331], ["O", "4a", 0.0713, 0.9465, 0.0978], ["O", "4a", 0.1543, 0.1763, 0.9185], ["O", "4a", 0.1981, 0.4483, 0.5013], ["Br", "4a", 0.224, 0.1097, 0.724], ["F", "4a", 0.0676, 0.4233, 0.1958]], "relaxed_in": "r²SCAN+rVV10", "starting_structure": "a measured one from the Crystallography Open Database"}, "ground_state": {"method": "r²SCAN+rVV10", "program": "our DFT code", "energy_above_hull_meV_per_atom": 320, "magnetic_order": "none"}, "run_times": {"this_property": ["Our DFT code, r²SCAN+rVV10 single point with Bader charges (76 atoms, 50 k-points): 1.7 min on 16 vCPUs (Intel Xeon)."]}}